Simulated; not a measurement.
{"formula": "Mo3Mn8Ru", "space_group": "P3m1", "property": "magnetic moments under pressure", "method": {"name": "r²SCAN, from cells of slightly less and more volume with the shape and atoms relaxed, at 0 K", "program": "dft", "known_error": "In our tests of r²SCAN on three strongly magnetic metals, the net moment's fall with pressure was within 12% of the measured one in two of them, but three times too small in YFe₂, and in 29 crystals whose d ln m/d ln V was 1 or more, another meta-GGA found no magnetic order in half, and typically differed by a factor of two in the rest."}, "notes": ["r²SCAN can give V, Cr or Mn moments that are too large, or that the real metal lacks, and may then make it far too soft. In one test, on ten metals in which a third or more of the atoms were of those elements and had at least 1 μB, three bulk moduli were 24 to 43% below the measured ones, and the rest within 18%.", "The remaining notes are on the crystal's structure and ground state.", "A non-collinear magnetic order, of which none was calculated, may be lower.", "r²SCAN can give a metal moments that are too large, or that the real one lacks, and can choose the wrong order."], "caution": "The crystal's structure or ground state is in some doubt; see the notes after the results.", "values": {"log_moment_slope_with_log_volume": 2.4, "hydrostatic_bulk_modulus_GPa": 116}, "structure": {"cell": {"a": 4.842, "c": 7.804}, "sites": [["Mo", "1a", 0, 0, 0], ["Mo", "1a", 0, 0, 0.3532], ["Mo", "1b", "1/3", "2/3", 0.4971], ["Mn", "1c", "2/3", "1/3", 0.4266], ["Mn", "1c", "2/3", "1/3", 0.926], ["Mn", "3d", 0.4934, 0.5066, 0.1755], ["Mn", "3d", 0.8402, 0.1598, 0.678], ["Ru", "1b", "1/3", "2/3", 0.8561]], "relaxed_in": "r²SCAN", "starting_structure": "a calculated one from the Alexandria database"}, "ground_state": {"method": "r²SCAN", "program": "dft", "energy_above_hull_meV_per_atom": 143, "magnetic_order": "antiferromagnetic"}, "notes_on_the_results": {"notes": ["With 2% less and more volume (steps of 0.02 in ln V), and the shape and atoms relaxed, in the same magnetic order, the pressure changes by +2.73 and −1.90 GPa, which is a bulk modulus of 116 GPa. Each 1% of volume changes a by 0.39% and c by 0.23%.", "The integral of the spin density's size, which is 2.02 μB per atom, changes by −4.50% when squeezed and by +5.11% when stretched, so d ln m/d ln V is 2.40.", "The remaining notes are on the crystal's structure and ground state.", "In its magnetic order, a distortion strains the crystal by up to 0.3% and shifts atoms by up to 0.06 Å, which is averaged out in the structure that is given."]}, "run_times": {"this_property": ["r²SCAN relaxation in a fixed cell, 9 runs (24 atoms, 294 k-points, spin-polarised): from 2.5 min (4 steps) to 5.4 min (5 steps) on 16 vCPUs, summing to 35 min."]}}